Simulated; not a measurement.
{"formula": "LiMo4O6(PO4)4", "space_group": "P-1", "property": "relaxed structure and formation energy", "method": {"name": "r²SCAN+U (U = 2.7 eV on Mo)", "program": "dft", "known_error": "On oxides and halides with a U in our tests, it missed measured formation enthalpies by 0.03 eV per atom and volumes by 1% on average. Its competing phases and elements may have used any of our builds. Put on one zero, their energies agreed within 0.13 meV per atom in nine of ten, but about one magnetic run in fifty ended in another state."}, "notes": ["A learned potential took the relaxation's first steps, and DFT finished it. No distortion of lower symmetry was looked for, except any that an order of spins or orbitals brings, so the crystal may be unstable against one.", "The hull is built from a list of measured and predicted phases of these elements, in the same method. Most of those were relaxed by a learned potential and then loosely by DFT, which in a few left the potential's cell as it was.", "The energies of the metals with a U, and of O₂, F₂ and Cl₂, each have a shift that is fitted to measured formation enthalpies.", "A label such as Li1 counts that element's sites, in the structure's order.", "The formation energy is relative to bcc Li, Mo's fitted energy, black P (measured enthalpies usually start from red P or else from white P, which lies higher) and O₂'s fitted energy.", "Our list of phases has no other structure of this formula, so none was compared.", "The relaxed crystal is itself among the listed phases, one from the Materials Project.", "Its gap is called direct or indirect in the zone of the magnetic cell, which is twice as large as the crystal's primitive cell and folds its bands.", "The gap in r²SCAN+U may be too narrow, but a U on Mo or W can also open a gap in a crystal that is really a metal.", "r²SCAN+U can choose the wrong magnetic order, or give one to a crystal that really has none.", "A U can give moments to a compound with one d electron that really has none, as it does the metal SrVO₃, and VO₂, whose ions really pair.", "With a U, an order of the d orbitals can distort a crystal far more than it really does."], "caution": "Some of these results are doubtful; see the notes after them.", "values": {"formation_energy_eV_per_atom": -2.195, "energy_above_hull_meV_per_atom": 14, "band_gap_eV": 1.16, "gap_is_direct": false, "least_direct_gap_eV": 1.17, "density_g_per_cm3": 3.51, "volume_Å3_per_atom": 13.23, "magnetic_order": "antiferromagnetic", "kind_of_order_is_decided_in_this_method": false, "net_moment_μB_per_formula_unit": 0.0, "dimensions_of_bonding": 3, "is_polar": false, "nearest_neighbours_Å": {"P–O": 1.5, "Mo–O": 1.65, "Li–O": 2.07}, "neighbours": {"Li1 and Li2": "6 O at 2.07 to 2.23 Å", "Mo1": "6 O at 1.67 to 2.16 Å [MoO₆ octahedron, uneven bonds, angles 79 to 101°]", "Mo2": "6 O (2 at 1.68 to 1.77 and 4 at 1.98 to 2.16 Å, the nearest two 102° apart) [MoO₆ octahedron, uneven bonds, angles 79 to 102°]", "Mo3": "6 O (1 at 1.65 and 5 at 1.89 to 2.25 Å) [MoO₆ octahedron, uneven bonds, angles 75 to 102°]", "Mo4": "6 O (1 at 1.65, 4 at 2.00 to 2.06 and 1 at 2.31 Å) [MoO₆ octahedron, uneven bonds, angles 75 to 102°]", "P1, P2, P3 and P4": "4 O at 1.50 to 1.58 Å", "O1, O2, O13 and O14": "1 P at 1.53 to 1.58 Å, 1 Mo at 1.95 to 2.06 Å and 1 Li at 2.16 to 2.23 Å", "O3, O4, O19 and O21": "1 Mo at 1.65 to 1.68 Å", "O5, O6, O7, O9, O10, O12, O15, O16, O20 and O22": "1 P at 1.51 to 1.58 Å and 1 Mo at 1.89 to 2.10 Å (P–O–Mo 130 to 148°)", "O8 and O11": "2 Mo (1 at 1.77 to 1.78 and 1 at 2.25 to 2.31 Å) and 1 Li at 2.07 to 2.08 Å", "O17 and O18": "1 P at 1.50 Å and 1 Mo at 2.16 Å (P–O–Mo 139 to 140°)"}, "shortest_distances_of_other_pairs_Å": {"Li–Mo": 2.96, "Mo–Mo": 3.87}, "lowest_mixture_of_other_formulas": [{"formula": "Mo2O3(PO4)2", "space_group": "Pnma", "share_of_atoms": 0.484, "formation_energy_eV_per_atom": -2.151, "structure_is_by_analogy": true}, {"formula": "LiMoO2(PO4)", "space_group": "P2_1/c", "share_of_atoms": 0.29, "formation_energy_eV_per_atom": -2.272}, {"formula": "MoO(PO4)", "space_group": "P4/n", "share_of_atoms": 0.226, "formation_energy_eV_per_atom": -2.251, "structure_is_from": "the Materials Project"}], "energy_above_that_mixture_meV_per_atom": 14}, "structure": {"cell": {"a": 7.458, "b": 8.959, "c": 12.761, "alpha": 89.65, "beta": 90.02, "gamma": 74.15}, "sites": [["Li", "1a", 0, 0, 0], ["Li", "1b", 0, 0, 0.5], ["Mo", "2i", 0.1071, 0.2942, 0.8726], ["Mo", "2i", 0.1077, 0.2948, 0.3766], ["Mo", "2i", 0.3327, 0.8508, 0.8731], ["Mo", "2i", 0.336, 0.8435, 0.376], ["P", "2i", 0.01, 0.3262, 0.1242], ["P", "2i", 0.0121, 0.3251, 0.6242], ["P", "2i", 0.4222, 0.8851, 0.1254], ["P", "2i", 0.4241, 0.8858, 0.6239], ["O", "2i", 0.0762, 0.8109, 0.3863], ["O", "2i", 0.0906, 0.8074, 0.8848], ["O", "2i", 0.1253, 0.6396, 0.6247], ["O", "2i", 0.1255, 0.6384, 0.1259], ["O", "2i", 0.1346, 0.521, 0.3654], ["O", "2i", 0.1358, 0.2896, 0.2209], ["O", "2i", 0.1357, 0.312, 0.0285], ["O", "2i", 0.1372, 0.0909, 0.8848], ["O", "2i", 0.137, 0.5197, 0.8692], ["O", "2i", 0.1396, 0.3207, 0.5291], ["O", "2i", 0.1408, 0.0926, 0.3881], ["O", "2i", 0.1415, 0.2932, 0.7217], ["O", "2i", 0.2885, 0.8822, 0.5341], ["O", "2i", 0.2942, 0.8898, 0.0288], ["O", "2i", 0.2992, 0.8898, 0.2212], ["O", "2i", 0.3061, 0.8843, 0.7269], ["O", "2i", 0.4063, 0.2486, 0.8777], ["O", "2i", 0.4067, 0.2504, 0.3742], ["O", "2i", 0.4642, 0.6621, 0.3772], ["O", "2i", 0.4677, 0.0428, 0.6234], ["O", "2i", 0.4695, 0.6716, 0.8793], ["O", "2i", 0.4768, 0.0433, 0.121]], "relaxed_in": "r²SCAN+U (U = 2.7 eV on Mo)", "before_relaxation": {"source": "a calculated one from the Materials Project", "space_group": "P-1", "cell": {"a": 6.474, "b": 7.574, "c": 9.096, "alpha": 105.73, "beta": 90.25, "gamma": 90.55}, "sites": [["Li", "1a", 0, 0, 0], ["Mo", "2i", 0.2469, 0.8907, 0.2968], ["Mo", "2i", 0.2548, 0.6685, 0.8526], ["P", "2i", 0.2474, 0.4238, 0.1166], ["P", "2i", 0.2491, 0.0096, 0.6746], ["O", "2i", 0.0598, 0.292, 0.1101], ["O", "2i", 0.063, 0.1397, 0.69], ["O", "2i", 0.2328, 0.8609, 0.0922], ["O", "2i", 0.2345, 0.9176, 0.8096], ["O", "2i", 0.2412, 0.5329, 0.6719], ["O", "2i", 0.243, 0.5924, 0.251], ["O", "2i", 0.2441, 0.1244, 0.3618], ["O", "2i", 0.2504, 0.4738, 0.9605], ["O", "2i", 0.2528, 0.8628, 0.5214], ["O", "2i", 0.4414, 0.3031, 0.1166], ["O", "2i", 0.4453, 0.1335, 0.7001]]}}, "notes_on_the_results": {"notes": ["As its structure relaxed, its spins took another pattern, or gathered on other atoms, than in any order that was first compared. In most such crystals with a gap, another of our runs found a state with parallel spins that lay nearly as low, or lower. So its lead over parallel spins may not measure their coupling, and the kind of order isn't decided.", "The crystal's relaxation began in space group P-1 with 31 atoms in the primitive cell, and didn't keep that symmetry.", "Through its 6 O, each Li shares faces with 2 Mo, and corners with 2 Mo and 4 P. Through their 6 O, Mo1 and Mo2 each share corners with 1 Li, 1 Mo (Mo–O–Mo 147 to 149°) and 4 P. Through their 6 O, Mo3 and Mo4 each share a face with 1 Li, and corners with 1 Mo (Mo–O–Mo 147 to 149°) and 4 P. Through its 4 O, each P shares corners with 1 Li and 4 Mo.", "Against the structure on which the magnetic orders were first compared, the lowest one's relaxation shifts atoms by up to 0.08 Å.", "Occupations of the d shells' natural orbitals, out of 1 for each spin, with U = 2.7 eV on Mo: Mo1, 0.42, 0.40, 0.38, 0.37, 0.33 in both spins; Mo2, 0.43, 0.40, 0.38, 0.37, 0.33 in both spins; Mo3, majority 0.43, 0.40, 0.39, 0.37, 0.34 and minority 0.43, 0.39 × 2, 0.37, 0.30; Mo4, majority 0.96, 0.42, 0.38 × 2, 0.31 and minority 0.39, 0.32 × 2, 0.30, 0.15.", "The electrons with a U may settle in several states, and this is the lowest that a search found in this cell. The orbitals with a U have less symmetry than the starting structure, and the atoms were free to follow."]}, "run_times": {"relaxation_and_ground_state": ["The learned potential PET-MAD, first guess at the structure, which DFT may not use (31 atoms): 25 s on 4 vCPUs (AMD EPYC).", "r²SCAN+U single point, 20 runs: from 20 s (31 atoms, 36 k-points, light settings) to 2.0 min (31 atoms, 24 k-points, spin-polarised) on 4 vCPUs, summing to 21 min.", "r²SCAN+U single point, 9 runs (spin-polarised): from 4 s (31 atoms, 48 k-points, light settings) to 5 s (124 atoms, 12 k-points, light settings) on one H100 GPU, summing to 39 s.", "r²SCAN+U single point, 9 runs (spin-polarised): from 25 s (31 atoms, 48 k-points, light settings) to 4.8 min (124 atoms, 32 k-points) on 16 vCPUs, summing to 11 min.", "r²SCAN+U search for the lowest filling of the orbitals, 2 runs (31 atoms, 8 k-points, spin-polarised, light settings): 15 s to 2.5 min each on 4 vCPUs (Intel Xeon 6975P-C).", "r²SCAN+U search for the lowest filling of the orbitals (124 atoms, 2 k-points, spin-polarised, light settings): 6 s on one H100 GPU.", "r²SCAN+U relaxation, 3 runs (spin-polarised): from 36 s (31 atoms, 48 k-points, 8 steps) to 78 s (62 atoms, 24 k-points, 9 steps) on 16 vCPUs (AMD EPYC), summing to 2.6 min.", "r²SCAN+U relaxation (124 atoms, 16 k-points, spin-polarised, 14 steps): 18 s on one H100 GPU.", "r²SCAN+U single point with band energies, 2 runs (124 atoms, 32 k-points, spin-polarised): 4.8 min (bands at 46 k-points) and 5.7 min (bands at 44 k-points) on 16 vCPUs (AMD EPYC).", "Together these used 8.1 vCPU-hours and 63 s of an H100."]}}